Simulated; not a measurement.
{"formula": "Na3Sr2PaO6", "space_group": "C2/m", "property": "spin–orbit splittings at the band edges", "method": {"name": "r²SCAN with spin–orbit coupling", "program": "dft", "known_error": "In our tests on 11 semiconductors with no atom heavier than tellurium, r²SCAN's split-off energies were typically 5% under the measured ones (in Carrier and Wei, arXiv:cond-mat/0403409), while its gaps are usually too narrow, and its spin splittings have had only one test against measurement (Sakano et al., arXiv:1205.3005)."}, "notes": ["The bands, and so the gap, were made self-consistent with spin–orbit coupling, with no atom moved.", "The crystal has an inversion, which with time reversal keeps every level twofold, so no band's spins are split.", "Coordinates of k are in the reciprocal axes of the conventional cell.", "The remaining notes are on the crystal's structure and ground state.", "Few compounds of Pa have been made, so a missing competing phase is likelier than usual.", "Where empty 5f levels set the gap, that in r²SCAN can be far narrower than a hybrid functional's, and we haven't tested it against measurement.", "With spin–orbit coupling a gap in r²SCAN is usually too narrow, so it needn't be nearer the real one than the gap without."], "structure": {"cell": {"a": 6.207, "b": 10.796, "c": 5.908, "beta": 110.53}, "sites": [["Na", "2a", 0, 0, 0], ["Na", "4g", 0, 0.3424, 0], ["Sr", "4h", 0, 0.1673, 0.5], ["Pa", "2d", 0, 0.5, 0.5], ["O", "4i", 0.2748, 0, 0.7146], ["O", "8j", 0.2206, 0.3525, 0.7221]], "relaxed_in": "r²SCAN", "starting_structure": "a calculated one from the Alexandria database"}, "values": {"r²SCAN_gap_without_the_coupling_eV": 3.87, "r²SCAN_gap_with_the_coupling_eV": 3.6, "valence_top_at": "zone-boundary point k = (0, 1, 0.5)", "conduction_bottom_at": "near k = (0.58, 0.15, −0.49)", "valence_spin_splitting_meV": 0, "valence_spin_splitting_coefficient_α_eV_Å": 0, "conduction_spin_splitting_meV": 0, "conduction_spin_splitting_coefficient_α_eV_Å": 0}, "ground_state": {"method": "r²SCAN", "program": "dft", "energy_above_hull_meV_per_atom": 0, "magnetic_order": "none"}, "notes_on_the_results": {"notes": ["Without the coupling, neither edge is a threefold level that lies clear of the other bands, so no split-off energy is given."]}, "run_times": {"this_property": ["r²SCAN+SOC single point with band energies (12 atoms, 60 k-points, with a search for the band edges over many further k-points): 15 s on 16 vCPUs (Intel Xeon)."]}}